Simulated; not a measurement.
{"property": "charge levels of a point defect", "host": "zinc-blende AlAs", "formula": "AlAs", "space_group": "F-43m", "defect": "O on a site of As", "symbol": "O_As", "method": "The defects' values and the gaps are calculated by DFT, and not measured. The main ones are the hybrid HSE06's, with r²SCAN's beside them where those were obtained. The program is the DFT code, a plane-wave PAW code, at 420 eV, with one mean-value k-point in each supercell. In every functional the cell is held at r²SCAN's lattice, and the host's sites and the distances between them are r²SCAN's. At each charge r²SCAN relaxed many starts in the small cell (sites, bonds made or broken, spins and random moves), and the best of those in the main cell. HSE06 then relaxed the best few at the charges that might be stable, with further starts where a carrier might settle on one atom. In the main cell the lowest states' energies add r²SCAN's change from that k-point to a 2×2×2 mesh. Charged cells have Kumagai and Oba's correction (Phys. Rev. B 89, 195205), by our own code, with the static permittivity. Band edges are the perfect crystal's in the same functional, a hybrid's from a coarse mesh plus r²SCAN's change to a fine one, and they aren't shifted to the measured gap. As a check of the size, r²SCAN's lowest structures were relaxed again in the large cell. There is no spin–orbit coupling, dispersion term or vibrational energy. Each run's spin is collinear and fixed. Open shells with no net spin were tried only on dangling bonds in a covalent crystal, or where some moments had turned over by themselves. Holes on separate anions were mostly tried only with parallel spins, so their net spin is undecided.", "known_error": "Against 60 measured levels of pairs, most of them in Si and none a deep one in an oxide, this method's HSE06 missed by 0.09 eV on average and by at most 0.42, so close levels or spins may be in the wrong order, and 14 of the 60 came out metastable or at or beyond a band's edge. Against 18 measured binding energies HSE06 missed by 0.21 eV on average and by at most 0.74, nearly always binding too strongly. Other functionals' values weren't checked against measurements. Levels in wide-gap oxides and nitrides are probably less sure, since they move with the share of exact exchange. The large cell moved about 95% of r²SCAN's levels and bindings by 0.09 eV or less, though it tends to move a layered host's further. Searching 61 defects again, with three times the random moves, found a lower state in HSE06 for 5 of them, by 0.2 to 0.5 eV, and at 7 of 183 stable charges.", "definitions": "Each charge has the lowest sites, shape and spin that were found for it, so a level may join states on unlike sites. Levels are thermodynamic. Stable charges, structures and unlabelled values are HSE06's. A level at or just beyond an edge is of a localised state, and may lie inside the real gap, above all where HSE06's is too narrow. Another functional's values are for the same charges, from its own valence band, and may lie outside its own gap. They're left out where no such state was obtained in it, or its lowest isn't counted. A state isn't counted if a carrier has over 30% of its weight spread on the far half of the atoms, so shallow, hydrogen-like levels are missing, and such a donor or acceptor shows as charged across the gap. Nor is one in which the host breaks down at an extreme charge, by joining its anions with more holes than the parts bring or by further atoms leaving their sites, though most that have a milder charge's shape do count, as do most pairs with v_O at +2. Such states weren't searched in full. A state's energy is its cell's less the perfect cell's, with its electrons exchanged at the valence band's top and no reservoir for its atoms. Its nearest atoms are in Å from its middle. An atom's moment is the spin in its share of the cell, which can be a neighbour's dangling bond's. A small v is a vacancy.", "notes_with_values_in_HSE06_unless_they_name_another_method": [], "band_gap_eV": {"HSE06": 2.09, "r2SCAN": 1.82}, "stable_charges_in_HSE06": [1, 0, -1], "charge_transition_levels": [{"transition": "(+1/0)", "above_valence_band_eV": {"HSE06": 1.42, "r2SCAN": 1.16, "r2SCAN_in_the_large_cell": 1.15}, "below_conduction_band_in_HSE06_eV": 0.67}, {"transition": "(0/-1)", "above_valence_band_eV": {"HSE06": 1.43, "r2SCAN": 1.27, "r2SCAN_in_the_large_cell": 1.27}, "below_conduction_band_in_HSE06_eV": 0.66}], "states": [{"method": "HSE06, with r²SCAN's change to the finer mesh in its energy", "charge": 1, "stable_for_fermi_levels_eV": [0.0, 1.42], "net_spin_μB": 0, "structure": "One O lies 0.58 Å from a 4-fold site of As, with 3 Al at 1.93 Å.", "energy_eV": {"HSE06": 4290.211}, "of_which_Kumagai_Oba_correction_eV": 0.067, "nearest_atoms": ["O 0.00 0.00 0.00", "Al 1.40 -0.94 0.94", "Al -0.94 1.40 0.94", "Al -0.94 -0.94 -1.40", "Al 2.10 2.10 -2.10"], "next_state_found": {"method": "HSE06", "higher_by_eV": {"HSE06": 0.31}, "net_spin_μB": 0, "structure": "One O lies 0.61 Å from a 4-fold site of As, with 2 Al at 1.77 Å."}}, {"method": "HSE06, with r²SCAN's change to the finer mesh in its energy", "charge": 0, "stable_for_fermi_levels_eV": [1.42, 1.43], "net_spin_μB": 1, "structure": "One O lies 0.72 Å from a 4-fold site of As, with 3 Al at 1.90 Å. Its largest moments, in μB, are 0.45 on Al and 0.11 on O.", "energy_eV": {"HSE06": 4291.635}, "of_which_Kumagai_Oba_correction_eV": 0, "nearest_atoms": ["O 0.00 0.00 0.00", "Al 1.47 -0.85 0.85", "Al -0.85 1.47 0.85", "Al -0.85 -0.85 -1.47", "Al 1.88 1.88 -1.88", "As -2.41 -2.41 -0.38", "As -2.41 0.38 2.41", "As 0.38 -2.41 2.41"], "next_state_found": {"method": "HSE06", "higher_by_eV": {"HSE06": 0.32}, "net_spin_μB": 1, "structure": "One Al lies between the sites, with 3 As at 2.41 Å. One O lies 0.61 Å from a 4-fold site of As, with 3 Al at 1.91 to 1.92 Å. A 4-fold site of Al is empty, 1.01 Å from the Al and 3.07 Å from the O. Those two atoms are 4.08 Å apart. Its largest moments, in μB, are 0.35 on Al."}}, {"method": "HSE06, with r²SCAN's change to the finer mesh in its energy", "charge": -1, "stable_for_fermi_levels_eV": [1.43, 2.09], "net_spin_μB": 0, "structure": "One O lies 0.86 Å from a 4-fold site of As, with 3 Al at 1.84 to 1.98 Å. Of the host's other atoms, these have drawn together: Al–Al from 4.01 to 2.75 Å.", "energy_eV": {"HSE06": 4293.07}, "of_which_Kumagai_Oba_correction_eV": 0.151, "nearest_atoms": ["O 0.00 0.00 0.00", "Al -0.95 -0.72 -1.40", "Al 1.40 -0.72 0.95", "Al -0.45 1.87 0.45", "Al 1.47 2.35 -1.47", "As -2.56 -2.17 -0.27", "As 0.27 -2.17 2.56", "As -2.32 0.81 2.32"], "next_state_found": {"method": "HSE06, with r²SCAN's change to the finer mesh in its energy", "higher_by_eV": {"HSE06": 0.06}, "net_spin_μB": 0, "structure": "One O lies 0.99 Å from a 4-fold site of As, with 2 Al at 1.74 Å. Of the host's other atoms, these have drawn together: Al–Al from 4.01 to 2.80 Å."}}], "search": {"charges_tried": [-3, -2, -1, 0, 1, 2, 3], "r2SCAN_relaxations_in_the_small_cell": 340, "r2SCAN_relaxations_in_the_main_cell": 33, "HSE06_relaxations": 10}, "host_crystal": {"lattice": "relaxed in r²SCAN", "primitive_cell_Å": ["2.8390 -2.8390 0.0000", "-2.8390 0.0000 -2.8389", "2.8390 2.8390 0.0000"], "atoms_Å": ["Al 0.0000 0.0000 0.0000", "As 1.4195 -1.4195 -1.4195"], "static_permittivity_in_r2SCAN_xx_yy_zz": [10.2, 10.2, 10.2], "supercells": {"small": {"atoms": 64, "nearest_image_Å": 11.4}, "main": {"atoms": 216, "nearest_image_Å": 17.0, "matrix": [[-3, -6, -3], [-3, 0, 3], [-3, 0, -3]], "k_point": [0.23, -0.23, -0.25]}, "large": {"atoms": 512, "nearest_image_Å": 22.7}}}, "run_times": ["search of many r²SCAN relaxations, four at a time, in the small cell, 7 runs (64 atoms): 417 to 1,349 s each on 16 vCPUs (AMD EPYC).", "r²SCAN relaxation, in the main cell, 25 runs: 5 to 17 s each on one H100.", "r²SCAN relaxation, in the main cell, 9 runs: 175 to 374 s each on 16 vCPUs (AMD EPYC).", "HSE06 band edges, in the primitive cell (2 atoms): 7 s on 32 vCPUs (AMD EPYC).", "r²SCAN band edges, in the primitive cell, 2 runs (2 atoms): 5 to 24 s each on 32 vCPUs (AMD EPYC).", "HSE06 relaxation, in the main cell, 11 runs: 11 to 36 s each on one H100.", "r²SCAN single point, in the main cell on 2×2×2 k-points, 13 runs: 8 to 14 s each on one H100.", "r²SCAN single point, in the main cell, 4 runs: 4 to 6 s each on one H100.", "r²SCAN relaxation, in the large cell, 4 runs: 11 to 24 s each on one H100."]}